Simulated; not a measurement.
{"formula": "Cr7Te8", "space_group": "C2/m", "property": "magnetic ground state among collinear orders", "method": {"name": "r²SCAN", "program": "dft", "known_error": "On metals of V to Ni other than oxides and halides in our tests, it told rightly whether a magnet has a net moment or is an antiferromagnet in 82 of 96, made strong magnets' net moments 14% too large on average, and gave moments to 13 of 22 that have no magnetic order. Its competing phases and elements may have used any of our builds. Put on one zero, their energies agreed within 0.13 meV per atom in nine of ten, but about one magnetic run in fifty ended in another state."}, "notes": ["The moments are spins alone, and a site's is that within a sphere whose radius is about 0.4 of its atom's shortest bond.", "A label such as Cr1 counts that element's sites, in the structure's order.", "The values with spin–orbit coupling rest on a further run, with no atom moved and the spins started along c. All the others leave it out.", "The polarisation is averaged over about 0.1 eV.", "r²SCAN can give a metal moments that are too large, or that the real one lacks, and can choose the wrong order.", "r²SCAN's large moments on Cr made several metals' volumes over 5% too large in our tests.", "r²SCAN puts the magnetic metals Cr, Fe and Co too low in energy beside many of their compounds, so this crystal's energy above the hull may be too high."], "caution": "Some of these results are doubtful; see the notes after them.", "structure": {"cell": {"a": 12.739, "b": 8.154, "c": 9.458, "beta": 131.83}, "sites": [["Cr", "2a", 0, 0, 0], ["Cr", "4f", 0.25, 0.25, 0.5], ["Cr", "4h", 0, 0.2679, 0.5], ["Cr", "4i", 0.2627, 0, 0.0079], ["Te", "4i", 0.036, 0, 0.3322], ["Te", "4i", 0.4529, 0, 0.6683], ["Te", "8j", 0.2138, 0.2452, 0.168]], "relaxed_in": "r²SCAN", "starting_structure": "a calculated one from the Alexandria database"}, "values": {"magnetic_order": "ferromagnetic", "kind_of_order_is_decided_in_this_method": true, "net_moment_μB_per_formula_unit": 26.0, "magnetisation_T": 0.83, "site_moments_μB": {"Cr1": 3.75, "Cr2": 3.74, "Cr3": 3.61, "Cr4": 3.61, "Te1": -0.17, "Te2": -0.19, "Te3": -0.18}, "spin_polarisation_at_fermi_level_percent": 100, "whole_band_gap_of_the_insulating_spin_eV": 0.83, "with_spin_orbit": {"sizes_of_spin_moments_μB": {"Cr": {"from": 3.62, "to": 3.75}, "Te": 0.18}, "net_spin_moment_μB_per_formula_unit": 26.05}, "without_it_on_the_same_k_points": {"sizes_of_spin_moments_μB": {"Cr": {"from": 3.61, "to": 3.74}, "Te": 0.18}, "net_spin_moment_μB_per_formula_unit": 26.0}, "list_of_orders": [{"order": "parallel spins", "energy_meV_per_magnetic_atom": 0}, {"order": "spins opposed in none of the Cr2–Cr3 pairs at 3.19 Å, all of the Cr1–Cr4 pairs at 3.30 Å, none of the Cr2–Cr4 pairs at 5.08 Å, none at 5.18 Å and none of the Cr2–Cr3 pairs at 5.29 Å", "energy_meV_per_magnetic_atom": 78}, {"order": "spins opposed in none of the Cr2–Cr3 pairs at 3.19 Å, half of the Cr1–Cr4 pairs at 3.30 Å, none of the Cr2–Cr4 pairs at 5.08 Å, none at 5.18 Å and none of the Cr2–Cr3 pairs at 5.29 Å", "energy_meV_per_magnetic_atom": 93}, {"order": "spins opposed in all of the Cr2–Cr3 pairs at 3.19 Å, all of the Cr1–Cr4 pairs at 3.30 Å, none of the Cr2–Cr4 pairs at 5.08 Å, none at 5.18 Å and all of the Cr2–Cr3 pairs at 5.29 Å", "energy_meV_per_magnetic_atom": 107}]}, "ground_state": {"method": "r²SCAN", "program": "dft", "energy_above_hull_meV_per_atom": 6}, "notes_on_the_results": {"notes": ["By their coarse meshes of k-points, the list's energies can be several meV off.", "This is the lowest state found from 13 collinear starts. The list's distances and energies, per Cr, are from rougher runs with fewer k-points, on the structure relaxed from parallel spins. With the two compared states relaxed and with the full k-points, the best other state lies 73 meV per Cr higher. The list leaves out further states, from +115 up.", "It is a half-metal, with its gap in the minority spin."]}}